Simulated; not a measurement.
{"material": "amorphous C₄₈Si₂₄H₁₇N₁₁ at 2.018 g/cm³", "nominal_atomic_percent": {"C": 48.0, "H": 17.0, "N": 11.0, "Si": 24.0}, "how_its_cells_were_made": "Learned potentials (NEPs) cooled 6 melts of about 114 atoms (starting temperature 3800 to 4000 K) at 8.4 to 35 K/ps, at the stated density. Of several coolings of each, the amorphous one of lowest energy was annealed by the learned potential PET-MAD. The amorphous ones were 5 from NEP89. VASP, in r²SCAN+rVV10 without spin, then relaxed each glass's atoms at 0 K. Springs hindered gas molecules from forming while it was hot. The density is an input. So fast a quench leaves far more dangling bonds than a real film has, and the composition may really crystallise or unmix.", "remarks": ["Some of these results are doubtful; see the notes after them."], "cells": 5, "density": {"method": "It's an input.", "g_per_cm3": 2.02}, "pressure": {"method": "The static pressure at that density, in r²SCAN+rVV10 by our DFT code.", "known_error": "It was within 1.5 GPa of VASP's in 19 films. It depends on the quench, and isn't a prediction of a deposited film's stress.", "gpa": -2.4}, "thermal_conductivity": {"method": "Calculated by the harmonic theory of Allen and Feldman, in r²SCAN+rVV10 without spin, by our plane-wave PAW DFT code. That relaxed each cell's atoms again at its volume, to 0.003 eV/Å, and found its force constants by perturbation theory, at 500 eV and the k-point (¼, ¼, ¼). They were interpolated to 4×4×4 wavevectors, with the long-ranged forces of the Born charges. Those forces are left out in cells 1, 3, 4 and 5, where the filled and empty levels at that k-point, which may be a defect's, lie within 0.5 eV, and the levels there are smeared by 0.05 eV. A mode's diffusivity sums its couplings to the others by the heat flux, and we gave that sum's delta function a Gaussian's standard deviation of 1.8 to 2 meV, which is four spacings of the lower half of the modes. The modes have Bose–Einstein statistics, and the structure is frozen at every temperature. Anharmonicity, the long free paths of sound waves, any electrons' heat and a film's interfaces are left out.", "known_error": "It failed its check, and can read far too low. For 17 films of silicon nitride, silicon and carbon at room temperature, it gave a median 0.7 of the measured value, and 0.4 to 1.0 for eight in ten. It told them apart no better than one constant does. Hydrogenated silicon came out at a third of the measured value, and a bulk diamond-like carbon at under a tenth. Three carbon films read 0.8 to 1.5 at room temperature, and 0.4 to 0.9 at 100 K.", "numerical_tests": "In tests on ten networks' cells, more k-points moved the value at 300 K by 1% or less, and the Born charges' forces by up to 3%. Twice the atoms raised silicon's by 11%. VASP's force constants, with our own sum, agreed within about 1% in one cell.", "cautions": ["Some of these results are doubtful; see the notes after them."], "at_300_k_w_per_m_k": 0.841, "its_standard_error_over_the_cells": 0.02, "by_cell_at_300_k_w_per_m_k": {"1": 0.862, "2": 0.924, "3": 0.803, "4": 0.782, "5": 0.833}, "thermal_diffusivity_at_300_k_mm2_per_s": 0.497, "by_temperature_w_per_m_k": {"100 K": 0.356, "150 K": 0.544, "200 K": 0.679, "250 K": 0.774, "300 K": 0.841, "400 K": 0.925, "500 K": 0.973, "600 K": 1.0}, "notes_on_the_results": {"cautions": ["In cells 1 and 2, halving or doubling the Gaussian changes the value at 100 K by 11 to 13%."]}}, "minimum_thermal_conductivity": {"method": "Cahill and Pohl's formula, for comparison, with the speeds of sound from Voigt's averages of VASP's r²SCAN+rVV10 elastic constants. For those a learned potential proposed how the ions follow a strain.", "known_error": "For 17 films, the value at 300 K was a median 0.75 of the measured one, and 0.55 to 1.5 for eight in ten. It told them apart no better than one constant does.", "longitudinal_and_transverse_speeds_km_per_s": [8.55, 5.04], "at_300_k_w_per_m_k": 1.5, "at_high_temperature_w_per_m_k": 2.0}, "thermodynamics": {"method": "Our harmonic sums over the same r²SCAN+rVV10 modes of our DFT code, at constant volume.", "known_error": "They weren't checked against measurements. They leave out anharmonicity, expansion, the glass transition and the configurational entropy.", "heat_capacity_j_per_g_k": {"100 K": 0.216, "150 K": 0.39, "200 K": 0.557, "250 K": 0.707, "300 K": 0.838, "400 K": 1.05, "500 K": 1.19, "600 K": 1.3}, "vibrational_entropy_at_300_k_j_per_k_and_mole_of_atoms": 9.2, "zero_point_energy_mev_per_atom": 151.0}, "vibrations": {"method": "Our sums over the same harmonic r²SCAN+rVV10 modes and Allen–Feldman diffusivities of our DFT code, with the cells pooled. A participation ratio is 1 where all atoms share a mode's energy equally.", "known_error": "They weren't checked against measurements. In four cells of various glasses, VASP's wavenumbers agreed within about 5 cm⁻¹ (root mean square). So small a cell describes the lowest band poorly, and overstates a localised mode's participation ratio.", "columns": ["per cent of the modes", "their mean diffusivity in mm²/s", "per cent of the conductivity at 300 K", "their mean participation ratio at Γ", "per cent of the infrared intensity at Γ, by the Born charges of cell 2"], "by_wavenumber_per_cm": {"0 to 200": [8.7, 0.963, 33.9, 0.34, 0.4], "200 to 400": [19.4, 0.627, 43.1, 0.38, 3.6], "400 to 600": [17.4, 0.365, 17.4, 0.34, 11.4], "600 to 800": [16.0, 0.147, 4.3, 0.23, 26.6], "800 to 1000": [14.0, 0.072, 1.2, 0.12, 38.4], "1000 to 1200": [7.2, 0.022, 0.1, 0.06, 4.4], "1200 to 1400": [6.5, 0.016, 0.0, 0.06, 6.5], "1400 to 1600": [4.2, 0.01, 0.0, 0.05, 1.5], "1600 to 1800": [0.5, 0.002, 0.0, 0.03, 0.3], "1800 to 2000": [0.4, 0.006, 0.0, 0.02, 4.8], "2000 to 2200": [0.5, 0.0, 0.0, 0.01, 0.5], "2200 to 2400": [0.1, 0.0, 0.0, 0.01, 0.7], "2600 to 2800": [0.1, 0.0, 0.0, 0.01, 0.0], "2800 to 3000": [1.2, 0.001, 0.0, 0.01, 0.1], "3000 to 3200": [3.4, 0.002, 0.0, 0.01, 0.9], "3200 to 3400": [0.5, 0.0, 0.0, 0.01, 0.0], "3400 to 3600": [0.1, 0.0, 0.0, 0.01, 0.0]}}, "notes_on_the_results": {"remarks": ["1 of the 6 melts ended with crystallites or stacked layers, and is left out."]}, "run_times": ["r²SCAN+rVV10 relaxation, perturbation theory and Allen–Feldman sums in our DFT code, 4 runs (113 to 116 atoms): 543 to 697 s each on 16 vCPUs (AMD EPYC).", "r²SCAN+rVV10 relaxation, perturbation theory with a field and Allen–Feldman sums in our DFT code (116 atoms): 838 s on 16 vCPUs (AMD EPYC)."]}